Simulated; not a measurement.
{"formula": "CaLaMnNbO6", "space_group": "Pc", "property": "relaxed structure and formation energy", "method": {"name": "r²SCAN+U (U = 1.7 eV on Mn)", "program": "dft", "known_error": "On oxides and halides with a U in our tests, it missed measured formation enthalpies by 0.03 eV per atom and volumes by 1% on average. Its competing phases and elements may have used any of our builds. Put on one zero, their energies agreed within 0.13 meV per atom in nine of ten, but about one magnetic run in fifty ended in another state."}, "notes": ["A learned potential took the relaxation's first steps, and DFT finished it. No distortion of lower symmetry was looked for, except any that an order of spins or orbitals brings, so the crystal may be unstable against one.", "The hull is built from a list of measured and predicted phases of these elements, in the same method. Most of those were relaxed by a learned potential and then loosely by DFT, which in a few left the potential's cell as it was.", "The energies of the metals with a U, and of O₂, F₂ and Cl₂, each have a shift that is fitted to measured formation enthalpies.", "A label such as O1 counts that element's sites, in the structure's order.", "Our list of phases has no other structure of this formula, so none was compared.", "The relaxed crystal is itself among the listed phases, one from the Materials Project.", "Its gap is called direct or indirect in the zone of the magnetic cell, which is twice as large as the crystal's primitive cell and folds its bands.", "In our tests on oxides of divalent Mn or Ni, the gap in r²SCAN with a U was mostly too narrow, by up to 1.8 eV.", "r²SCAN+U can choose the wrong magnetic order, or give one to a crystal that really has none."], "structure": {"cell": {"a": 5.579, "b": 5.761, "c": 9.724, "beta": 124.86}, "sites": [["Ca", "2a", 0, 0.1952, 0], ["La", "2a", 0.4706, 0.2987, 0.4962], ["Mn", "2a", 0.2329, 0.2492, 0.7487], ["Nb", "2a", 0.7317, 0.2468, 0.2466], ["O", "2a", 0.0685, 0.0539, 0.2978], ["O", "2a", 0.3947, 0.4363, 0.1996], ["O", "2a", 0.4872, 0.0363, 0.693], ["O", "2a", 0.5999, 0.2833, 0.0102], ["O", "2a", 0.8762, 0.21, 0.4873], ["O", "2a", 0.9758, 0.4663, 0.8058]], "relaxed_in": "r²SCAN+U (U = 1.7 eV on Mn)", "before_relaxation": {"source": "a calculated one from the Materials Project", "space_group": "Pc", "cell": {"a": 5.634, "b": 5.825, "c": 9.831, "beta": 124.82}, "sites": [["Ca", "2a", 0, 0.1974, 0], ["La", "2a", 0.4716, 0.3013, 0.4954], ["Mn", "2a", 0.235, 0.2475, 0.7484], ["Nb", "2a", 0.7338, 0.2471, 0.2465], ["O", "2a", 0.0767, 0.0584, 0.2984], ["O", "2a", 0.3947, 0.4374, 0.198], ["O", "2a", 0.4922, 0.0399, 0.6915], ["O", "2a", 0.6015, 0.287, 0.0091], ["O", "2a", 0.8742, 0.2085, 0.4875], ["O", "2a", 0.9786, 0.4642, 0.8063]]}}, "values": {"formation_energy_eV_per_atom": -3.195, "energy_above_hull_meV_per_atom": 0, "band_gap_eV": 2.43, "gap_is_direct": false, "least_direct_gap_eV": 2.45, "density_g_per_cm3": 5.48, "volume_Å3_per_atom": 12.82, "magnetic_order": "antiferromagnetic", "kind_of_order_is_decided_in_this_method": true, "net_moment_μB_per_formula_unit": 0.0, "dimensions_of_bonding": 3, "is_polar": true, "nearest_neighbours_Å": {"Nb–O": 1.98, "Mn–O": 2.15, "Ca–O": 2.35, "La–O": 2.37}, "neighbours": {"Ca": "8 O at 2.35 to 2.86 Å [1 more O at 3.33 Å]", "La": "8 O at 2.37 to 2.87 Å [1 more O at 3.31 Å]", "Mn": "6 O at 2.15 to 2.20 Å [MnO₆ octahedron, angles 87 to 93°]", "Nb": "6 O at 1.98 to 2.01 Å [NbO₆ octahedron]", "O1 and O3": "1 Nb at 1.99 Å, 1 Mn at 2.15 to 2.17 Å, 1 La at 2.40 to 2.41 Å and 2 Ca at 2.62 to 2.86 Å", "O2 and O6": "1 Nb at 1.99 to 2.01 Å, 1 Mn at 2.20 Å, 1 Ca at 2.38 to 2.39 Å and 2 La at 2.65 to 2.87 Å", "O4 and O5": "1 Nb at 1.98 to 2.00 Å, 1 Mn at 2.17 to 2.18 Å, 1 Ca at 2.35 to 2.42 Å and 1 La at 2.37 to 2.50 Å"}, "shortest_distances_of_other_pairs_Å": {"Ca–Mn": 3.24, "Ca–Nb": 3.25, "La–Mn": 3.27, "La–Nb": 3.29, "Ca–La": 3.89, "Mn–Nb": 3.97}, "lowest_mixture_of_other_formulas": [{"formula": "Ca4Nb2O9", "space_group": "P2_1/c", "share_of_atoms": 0.375, "formation_energy_eV_per_atom": -3.332, "structure_is_from": "the Materials Project"}, {"formula": "La3NbO7", "space_group": "Pnma", "share_of_atoms": 0.275, "formation_energy_eV_per_atom": -3.672, "structure_is_from": "the Materials Project"}, {"formula": "MnO", "space_group": "Fm-3m", "share_of_atoms": 0.2, "formation_energy_eV_per_atom": -1.97, "structure_is_from": "the Materials Project"}, {"formula": "LaNbO4", "space_group": "C2/c", "share_of_atoms": 0.15, "formation_energy_eV_per_atom": -3.523, "structure_is_from": "the Materials Project"}], "energy_above_that_mixture_meV_per_atom": -14}, "notes_on_the_results": {"notes": ["Through its 8 O, Ca shares faces with 1 Mn and 1 Nb, edges with 4 La, 2 Mn and 2 Nb, and corners with 4 Ca, 2 La, 1 Mn and 1 Nb. Through its 8 O, La shares faces with 1 Mn and 1 Nb, edges with 4 Ca, 2 Mn and 2 Nb, and corners with 2 Ca, 4 La, 1 Mn and 1 Nb. Through its 6 O, Mn shares faces with 1 Ca and 1 La, edges with 2 Ca and 2 La, and corners with 1 Ca, 1 La and 6 Nb. Through its 6 O, Nb shares faces with 1 Ca and 1 La, edges with 2 Ca and 2 La, and corners with 1 Ca, 1 La and 6 Mn.", "The formation energy is relative to fcc Ca, double hcp La, Mn's fitted energy, bcc Nb and O₂'s fitted energy.", "Occupations of the d shells' natural orbitals, out of 1 for each spin, with U = 1.7 eV on Mn: Mn, majority 1.00, 0.99 × 2, 0.98 × 2 and minority 0.10 × 2, 0.03 × 3."]}, "run_times": {"relaxation_and_ground_state": ["The learned potential PET-OMat, first guess at the structure, which DFT may not use (20 atoms): 9 s on 4 vCPUs (Intel Xeon).", "r²SCAN+U single point, 6 runs (20 atoms, spin-polarised): from 20 s (36 k-points, light settings) to 3.1 min (150 k-points) on 4 vCPUs, summing to 7.7 min.", "r²SCAN+U single point, 13 runs (spin-polarised): from 11 s (20 atoms, 36 k-points, light settings) to 87 s (40 atoms, 96 k-points) on 16 vCPUs (AMD EPYC), summing to 6.7 min.", "r²SCAN+U relaxation (20 atoms, 36 k-points, spin-polarised, 6 steps): 56 s on 4 vCPUs (AMD EPYC 9R14).", "r²SCAN+U single point with band energies (40 atoms, 96 k-points, bands at 106 k-points, spin-polarised): 4.2 min on 16 vCPUs (AMD EPYC).", "r²SCAN+U single point with band energies (40 atoms, 96 k-points, bands at 45 k-points, spin-polarised): 8 s on one H100 GPU.", "Together these used 3.5 vCPU-hours and 8 s of an H100."]}}